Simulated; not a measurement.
{"formula": "Zr4MnNiAs2", "space_group": "Pm", "property": "plasma frequency and Fermi velocity", "method": {"name": "r²SCAN", "program": "The DFT code and BoltzTraP2 26.3.1", "known_error": "In our tests on 28 metals, its plasma frequencies missed the measured ones by 13% in the median and were mostly too high, most of all in the magnets Fe and FeSn, at 1.7 and 2.6 times the measured."}, "notes": ["BoltzTraP2 interpolated the bands from 196 irreducible k-points. The sums over the Fermi surface are at 300 K, without spin–orbit coupling. The plasma frequency is Drude's, unscreened. All electrons are taken to have one mean free path λ, which isn't calculated. Correlations that make electrons heavier are left out.", "These are the figures of the magnetic order that is given, and can change much with that order.", "The remaining notes are on the crystal's structure and ground state.", "r²SCAN can give a metal moments that are too large, or that the real one lacks, and can choose the wrong order."], "structure": {"cell": {"a": 5.4, "b": 3.739, "c": 7.675, "beta": 110.25}, "sites": [["Zr", "1a", 0, 0, 0], ["Zr", "1a", 0.4798, 0, 0.477], ["Zr", "1b", 0.0667, 0.5, 0.6345], ["Zr", "1b", 0.5529, 0.5, 0.1341], ["Mn", "1a", 0.409, 0, 0.8539], ["Ni", "1b", 0.1372, 0.5, 0.2703], ["As", "1a", 0.914, 0, 0.3503], ["As", "1b", 0.6443, 0.5, 0.7677]], "relaxed_in": "r²SCAN", "starting_structure": "a calculated one from the Open Quantum Materials Database"}, "values": {"plasma_frequency_eV": 2.26, "rms_fermi_velocity_1e5_m_per_s": 2.68, "resistivity_times_mean_free_path_1e-16_ohm_m2": 28.4, "lowest_plasma_frequency_eV": 1.2, "highest_plasma_frequency_eV": 2.99, "resistivity_times_mean_free_path_along_best_axis_1e-16_ohm_m2": 17.1, "resistivity_times_mean_free_path_along_worst_axis_1e-16_ohm_m2": 84.4}, "ground_state": {"method": "r²SCAN", "program": "dft", "energy_above_hull_meV_per_atom": 66, "magnetic_order": "antiferromagnetic"}, "notes_on_the_results": {"notes": ["The plasma frequency is 2.99 eV along b, 2.21 at 6° from a and 1.20 at 6° from the normal to the ab plane, with a root mean square of 2.26. On their own k-mesh, these sums have 0.49 states per eV and atom at the Fermi level.", "The resistivity times λ is 17.1 × 10⁻¹⁶ Ω m² along b, 28.4 at 6° from a and 84.4 at 6° from the normal to the ab plane, with a harmonic mean of 28.4."]}, "run_times": {"this_property": ["r²SCAN single point with band energies, 3 runs (16 atoms, 330 k-points, spin-polarised): from 82 s (bands at 75 k-points) to 3.8 min (bands at 196 k-points) on 16 vCPUs, summing to 8.1 min.", "BoltzTraP2, band interpolation and Boltzmann transport, 2 runs (16 atoms): 4 s (18 bands, 75 irreducible k-points) and 4 s (20 bands, 196 irreducible k-points) on 4 vCPUs (AMD EPYC).", "Together these used 2.2 vCPU-hours."]}}